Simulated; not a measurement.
{"formula": "FeSe", "space_group": "P4/nmm", "property": "sound speeds, the Debye temperature, and rough estimates of the thermal conductivity", "method": {"name": "Christoffel's equation for sound, starting from the crystal as relaxed in rVV10", "program": "VASP 6.6.1", "run_in": "rVV10", "by_quantity": ["Debye temperature, longitudinal speed of sound, transverse speed of sound: rVV10, from the elastic constants"], "in_general": "The elastic constants, from strained cells in the ground state's own method, give the speeds and the Debye temperature. Cahill's model gives the conductivity of a glass, and Slack's formula a rough one for the crystal, with no scattering calculated and the anharmonicity guessed from Poisson's ratio. In our test on 51 measured crystals, with r²SCAN's elastic constants, Slack's was typically off by a factor of 2.6, either way. The ground state's own program gives the stresses. Our own scripts fit the elastic constants to them, and apply the published formulas.", "caveats": ["The ground state's runs didn't search the filling of the open d or f shell, so a state of lower energy, perhaps with a gap, may have been missed."]}, "structure": {"origin_choice": 2, "cell": {"a": 3.728, "c": 5.627}, "sites": [["Fe", "2a", 0.75, 0.25, 0], ["Se", "2c", 0.25, 0.25, 0.2639]], "relaxed_in": "rVV10", "starting_structure": "a measured one from the Crystallography Open Database"}, "values": {"longitudinal_sound_speed_of_a_polycrystal_in_km/s": 3.06, "shear_sound_speed_of_a_polycrystal_in_km/s": 1.88, "Debye_mean_of_the_sound_speeds_in_km/s": 1.97, "highest_sound_speed_in_any_direction_in_km/s": 3.87, "lowest_sound_speed_in_any_direction_in_km/s": 1.45, "acoustic_impedance_of_a_polycrystal_in_MRayl": 17.6, "Debye_temperature_from_the_elastic_constants_in_K": 218, "least_lattice_thermal_conductivity_at_300_K_by_Cahill's_model_in_W/(m_K)": 0.51, "lattice_thermal_conductivity_at_300_K_by_Slack's_formula_in_W/(m_K)": null}, "notes_on_the_results": {"notes": ["Sound, from the elastic constants by VASP's rVV10: in a polycrystal 3.06 km/s lengthwise and 1.88 in shear, from a bulk modulus of 26.7 GPa, a shear modulus of 20.3 GPa and a density of 5.73 g/cm³. Its acoustic impedance is 17.6 MRayl.", "The three waves' speeds in km/s are 3.42, 2.96 and 1.45 along a; 2.54, 1.45 and 1.45 along c. Over all directions they range from 1.45 to 3.87.", "Debye temperature: 218 K, from a mean speed of 1.97 km/s, which is over the single crystal's directions and weights the slowest waves most.", "Cahill's model gives 0.51 W/(m K) at 300 K for the conductivity that its lattice would have as a glass, which is roughly the least that it could have.", "In rVV10 it is a metal, whose electrons carry and scatter heat, so Slack's estimate is left out."]}, "run_times": {"this_calculation": ["The learned potential PET-OMat, finite-difference Hessian to precondition DFT's relaxation, 7 runs (8 atoms): 8 to 15 s each on 4 vCPUs (Intel Xeon), summing to 77 s.", "VASP, rVV10 relaxation in a fixed cell for the elastic constants, 7 runs (8 atoms, 2,028 k-points, spin-polarised): from 33 min (3 steps) to 3.1 h (6 steps) on 16 vCPUs, summing to 14 h.", "Together these used 220 vCPU-hours."]}}